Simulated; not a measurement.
{"formula": "Tl2Hg2PaI6", "space_group": "C2/m", "property": "refractive index and optical absorption", "method": {"name": "r²SCAN+rVV10 by independent particles, moved to HSE06's gap, without excitons, local fields, phonons or spin–orbit coupling", "program": "dft", "known_error": "We have no test on magnets, and in our tests on 54 other crystals with direct gaps over 1.2 eV, it missed the refractive index measured below the gap by 3% on average."}, "notes": ["Spin–orbit coupling, which is left out, splits a partly filled f shell, and may change the gap and this spectrum markedly.", "The onsets share the error of HSE06's gap. We have no test on such magnets, and in our tests on four magnetic dioxides of actinides HSE06 missed the measured gap by 0.3 eV on average.", "The remaining notes are on the crystal's structure and ground state.", "Few compounds of Pa have been made, so a missing competing phase is likelier than usual.", "A partly filled 5f shell has several states in r²SCAN, and a calculation can end in one that is up to 0.1 eV per atom above the lowest, with another gap and another ranking of the magnetic orders.", "r²SCAN puts the filled 5f levels of protactinium too high and the empty ones too low, so the real gap may be much wider than r²SCAN's, as it was by 1.5 to 2 eV in our tests of three dioxides.", "With spin–orbit coupling a gap in r²SCAN+rVV10 is usually too narrow, so it needn't be nearer the real one than the gap without.", "r²SCAN+rVV10 can choose the wrong magnetic order, or give one to a crystal that really has none."], "caution": "The crystal's structure or ground state is in some doubt; see the notes after the results.", "values": {"refractive_index_at_long_wavelengths": 2.15, "electronic_permittivity": 4.61, "refractive_index_at_589_nm": 2.24, "refractive_index_at_589_nm_by_polarisation": {"nearly perpendicular to the bc plane": 2.17, "at 5° from c": 2.24, "along b": 2.31}, "birefringence_at_long_wavelengths": 0.124, "birefringence_at_589_nm": 0.145, "abbe_number": null, "onset_of_direct_absorption_at_1_per_μm_eV": 3.56, "onset_above_band_gap_eV": 0.92, "onset_of_direct_absorption_at_10_per_μm_eV": 4.31, "direct_absorption_at_589_nm_per_μm": 0, "efficiency_of_an_ideal_solar_cell_0.5_μm_thick_by_direct_absorption_percent": 1.2}, "structure": {"cell": {"a": 7.621, "b": 16.087, "c": 8.854, "beta": 119.65}, "sites": [["Tl", "4g", 0, 0.321, 0], ["Hg", "4h", 0, 0.1777, 0.5], ["Pa", "2a", 0, 0, 0], ["I", "4i", 0.2183, 0, 0.7914], ["I", "8j", 0.2728, 0.1349, 0.2407]], "relaxed_in": "r²SCAN+rVV10", "starting_structure": "a calculated one from the Alexandria database"}, "ground_state": {"method": "r²SCAN+rVV10", "program": "dft", "energy_above_hull_meV_per_atom": 103, "magnetic_order": "antiferromagnetic", "kind_of_order_is_decided_in_this_method": false}, "notes_on_the_results": {"notes": ["Every transition is moved up by 1.50 eV, which makes the least direct gap 2.64 eV, as in HSE06. That is also its band gap.", "The transition across r²SCAN+rVV10's least direct gap is forbidden or nearly so: its Kane energy 2|p|²/m is under 0.01 eV. The first transition at that point whose mean Kane energy is 1 eV or more lies 2.10 eV higher.", "Direct absorption that is under 1 per μm, but can still matter in a thick piece, begins at the least direct gap of 2.64 eV.", "The polarisations' onsets lie close together: their spread, from where one reaches 1 per μm to where all do, is 0.07 eV.", "Up to 10 eV, the mean ε₂, smoothed by 0.1 eV, has peaks of 1.0 at 3.8 eV and 8.0 at 6.6 eV.", "The mean index rises by 0.0749 from 656 to 486 nm, for an Abbe number of 16.6, which doesn't count, since the crystal absorbs at or near those wavelengths.", "Sunlight (AM1.5G) offers 4.6 mA/cm² above the band gap of 2.64 eV, of which a film 500 nm thick on a mirror, with no reflection at its front, absorbs 0.6. With only the radiative loss of a perfect absorber with that gap, a film's efficiency would be 1.2%. That is as uncertain as the absorption near the edge.", "The shift exceeds the gap that it corrects, so the strength of the absorption near the edge is uncertain. Where that absorption is strong, the index is uncertain too, even at long wavelengths. In a magnet one shift for all transitions is crude, and those within an ion's own shell, which colour many such crystals, are missing. With Tl and Pa, spin–orbit coupling could lower the edge by anything from almost nothing to about 1.2 eV, and no value from this spectrum is corrected for that. If p, d or f levels of Tl, Hg, Pa and I form a band edge, spin–orbit coupling mixes them, which can brighten a weak or forbidden transition, though not one that parity forbids. r²SCAN+rVV10 misplaces the f levels of Pa, so the transitions from or to them are unreliable.", "The remaining notes are on the crystal's structure and ground state.", "The crystal's relaxation moved far from the starting structure.", "The crystal's strongest bonds, judged by their lengths, formed layers before its relaxation, and now form a three-dimensional network.", "The ground state's moments on protactinium are the spins alone, without the orbital moments that spin–orbit coupling brings. The real moments on protactinium, and their order, may be quite different, or they may vanish.", "The magnetic order is undecided, since the lowest states are too close to rank with confidence. The spins lie 7.6 Å or more apart and hardly couple, so they would be paramagnetic at all but the lowest temperatures.", "The ground state's band edges weren't searched for again with spin–orbit coupling, so its gap with that may be too wide."]}, "run_times": {"this_property": ["HSE06 single point with band energies, 2 runs (22 atoms, 6 k-points, bands at 6 k-points, spin-polarised): 8.2 to 15 min each on 32 vCPUs.", "PBEsol+U single point, 2 runs (22 atoms, 4 k-points, spin-polarised): 55 to 57 s each on 4 vCPUs (Intel Xeon).", "PBEsol+U search for the lowest filling of the orbitals (22 atoms, 4 k-points, spin-polarised, light settings): 5.0 min on 4 vCPUs (Intel Xeon).", "r²SCAN+rVV10 single point with independent-particle optics, 2 runs (22 atoms, 48 k-points, spin-polarised): 3.3 min (1 k-point for the optics, 64 empty bands) and 73 min (179 empty bands, k·p interpolation between the k-points) on 16 vCPUs (Intel Xeon).", "Together these used 33 vCPU-hours."]}}